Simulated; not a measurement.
{"material": "amorphous Ge₀.₉Sm₀.₁O₁.₉₅ on GaN", "family": "amorphous insulators on GaN and silicon carbide", "design": {"channel": "GaN", "host": "Ge", "guest": "Sm", "share": 0.1, "nitrogen": 0}, "what": "one periodic stack of amorphous Ge₀.₉Sm₀.₁O₁.₉₅ and GaN(0001), with two interfaces", "formula": "Ga120Sm4Ge36H18N120O87", "method": "Quenched from the melt with the learned potential PET-MAD, and partly relaxed in r²SCAN (our DFT code) with the channel's inner planes held. The barriers use this stack's line-up, HSE06 edges for the channel, and dielectric-dependent PBE0 edges for the vibrating glass. The channel is two mirrored halves, whose backs are capped with hydrogen and face each other across a gap.", "check_against_measurements": {"summary": "Barriers for holes were compared with 18 photoemission values from three groups, mostly of simple oxides on GaN. A change of insulator within one group's values was 0.63 eV off, against 1.03 eV for predicting no change, but among the metal oxides alone it was hardly better than predicting no change. Barriers for electrons failed the same check (1.6 eV off, no better than no change), and oxynitrides, the interface's own dipole and the other properties are unchecked.", "properties": {"barrier for holes": {"bar": "missed, with an error in a change of 0.63 eV, where 0.5 was allowed and predicting no change gives 1.03", "least_change_taken_as_resolved": "0.65 eV"}}, "failed": {"barrier for electrons": "an error in a change of 1.63 eV, against a bar of 0.50 and 1.60 for predicting no change"}}, "known_limit": "Against 12 measured cases on GaN and SiC, ten of this method's conduction edges were within about 0.8 eV, as often high as low. MgO's was about 3 eV too low, and that of an oxide of Al and Ti 1.5 eV too high. So a change in the barrier for electrons between insulators was no better than predicting none. Where our DFT code holds a lanthanide's 4f shell in the core, it uses pslibrary's PAW files with an added f projector. That projector was set by agreement with VASP, so a repeat in VASP isn't wholly independent.", "caveats": ["The learned potential treated Sm as Y. DFT has Sm with its 4f shell in the core, so the edges leave out any 4f levels.", "By our own rule, a cell is partly crystallised if its cations' strongest Bragg peak is over half a perfect crystal's. Glassy ones have 0.15 to 0.4 of it, and some lie between.", "The hybrid's gaps of these glasses can miss those of real films by about 2 eV either way. Silica's is 9.9 eV against a measured 8.9 (Afanas'ev and Stesmans, 2000), and MgO's barriers on GaN are 2.3 eV for holes and 0.1 for electrons, against a measured 1.2 and 2.8 (Supardan and colleagues, 2019)."], "quench_ps": 13.8, "partly_crystallised": false, "strongest_bragg_peak_of_the_cations": 0.255, "barriers_ev": {"electrons": 0.499, "holes": 2.635}, "r2scan_gap_at_one_k_point_ev": 2.312, "largest_force_left_ev_angstrom": 0.164, "structure_from_learned_potential": {"lattice_angstrom": [[9.567, 5.524, 0.0], [-9.567, 5.524, 0.0], [0.0, 0.0, 48.134]], "sites_fractional": [["Ga", 0.9979, 0.4969, 0.5828], ["Ga", 0.163, 0.84, 0.5847], ["Ga", 0.9958, 0.0005, 0.5816], ["Ga", 0.1649, 0.3307, 0.5834], ["Ga", 0.3344, 0.6699, 0.5839], ["Ga", 0.3324, 0.1726, 0.5794], ["Ga", 0.5049, 0.4992, 0.5837], ["Ga", 0.6671, 0.8371, 0.5841], ["Ga", 0.5024, 0.001, 0.5815], ["Ga", 0.6652, 0.329, 0.5822], ["Ga", 0.8309, 0.6693, 0.5829], ["Ga", 0.8347, 0.1681, 0.5811], ["N", 0.1654, 0.6712, 0.5715], ["N", 0.3335, 0.0015, 0.5703], ["N", 0.1632, 0.1676, 0.5683], ["N", 0.3345, 0.4999, 0.5715], ["N", 0.499, 0.8331, 0.5692], ["N", 0.5024, 0.3354, 0.568], ["N", 0.6647, 0.67, 0.5699], ["N", 0.8309, 0.9996, 0.5683], ["N", 0.6666, 0.1662, 0.568], ["N", 0.8318, 0.501, 0.5704], ["N", 0.9993, 0.8343, 0.5691], ["N", 0.0028, 0.3338, 0.5687], ["Ga", 0.1668, 0.6678, 0.53], ["Ga", 0.3332, 0.9994, 0.5292], ["Ga", 0.1654, 0.167, 0.5284], ["Ga", 0.3337, 0.4998, 0.53], ["Ga", 0.5004, 0.833, 0.5291], ["Ga", 0.5011, 0.3345, 0.5284], ["Ga", 0.6663, 0.6675, 0.5295], ["Ga", 0.8325, 0.9994, 0.5287], ["Ga", 0.6666, 0.1667, 0.5284], ["Ga", 0.8331, 0.5003, 0.5295], ["Ga", 0.0003, 0.8334, 0.529], ["Ga", 0.0006, 0.3331, 0.5287], ["N", 0.0, 0.5, 0.5156], ["N", 0.1667, 0.8333, 0.5156], ["N", 0.0, 0.0, 0.5156], ["N", 0.1667, 0.3333, 0.5156], ["N", 0.3333, 0.6667, 0.5156], ["N", 0.3333, 0.1667, 0.5156], ["N", 0.5, 0.5, 0.5156], ["N", 0.6667, 0.8333, 0.5156], ["N", 0.5, 0.0, 0.5156], ["N", 0.6667, 0.3333, 0.5156], ["N", 0.8333, 0.6667, 0.5156], ["N", 0.8333, 0.1667, 0.5156], ["Ga", 0.0, 0.5, 0.475], ["Ga", 0.1667, 0.8333, 0.475], ["Ga", 0.0, 0.0, 0.475], ["Ga", 0.1667, 0.3333, 0.475], ["Ga", 0.3333, 0.6667, 0.475], ["Ga", 0.3333, 0.1667, 0.475], ["Ga", 0.5, 0.5, 0.475], ["Ga", 0.6667, 0.8333, 0.475], ["Ga", 0.5, 0.0, 0.475], ["Ga", 0.6667, 0.3333, 0.475], ["Ga", 0.8333, 0.6667, 0.475], ["Ga", 0.8333, 0.1667, 0.475], ["N", 0.1667, 0.6667, 0.4617], ["N", 0.3333, 1.0, 0.4617], ["N", 0.1667, 0.1667, 0.4617], ["N", 0.3333, 0.5, 0.4617], ["N", 0.5, 0.8333, 0.4617], ["N", 0.5, 0.3333, 0.4617], ["N", 0.6667, 0.6667, 0.4617], ["N", 0.8333, 1.0, 0.4617], ["N", 0.6667, 0.1667, 0.4617], ["N", 0.8333, 0.5, 0.4617], ["N", 0.0, 0.8333, 0.4617], ["N", 1.0, 0.3333, 0.4617], ["Ga", 0.1667, 0.6667, 0.421], ["Ga", 0.3333, 1.0, 0.421], ["Ga", 0.1667, 0.1667, 0.421], ["Ga", 0.3333, 0.5, 0.421], ["Ga", 0.5, 0.8333, 0.421], ["Ga", 0.5, 0.3333, 0.421], ["Ga", 0.6667, 0.6667, 0.421], ["Ga", 0.8333, 1.0, 0.421], ["Ga", 0.6667, 0.1667, 0.421], ["Ga", 0.8333, 0.5, 0.421], ["Ga", 0.0, 0.8333, 0.421], ["Ga", 1.0, 0.3333, 0.421], ["N", 0.0, 0.5, 0.4077], ["N", 0.1667, 0.8333, 0.4077], ["N", 0.0, 0.0, 0.4077], ["N", 0.1667, 0.3333, 0.4077], ["N", 0.3333, 0.6667, 0.4077], ["N", 0.3333, 0.1667, 0.4077], ["N", 0.5, 0.5, 0.4077], ["N", 0.6667, 0.8333, 0.4077], ["N", 0.5, 0.0, 0.4077], ["N", 0.6667, 0.3333, 0.4077], ["N", 0.8333, 0.6667, 0.4077], ["N", 0.8333, 0.1667, 0.4077], ["Ga", 0.0, 0.5, 0.3671], ["Ga", 0.1667, 0.8333, 0.3671], ["Ga", 0.0, 0.0, 0.3671], ["Ga", 0.1667, 0.3333, 0.3671], ["Ga", 0.3333, 0.6667, 0.3671], ["Ga", 0.3333, 0.1667, 0.3671], ["Ga", 0.5, 0.5, 0.3671], ["Ga", 0.6667, 0.8333, 0.3671], ["Ga", 0.5, 0.0, 0.3671], ["Ga", 0.6667, 0.3333, 0.3671], ["Ga", 0.8333, 0.6667, 0.3671], ["Ga", 0.8333, 0.1667, 0.3671], ["N", 0.1667, 0.6667, 0.3538], ["N", 0.3333, 1.0, 0.3538], ["N", 0.1667, 0.1667, 0.3538], ["N", 0.3333, 0.5, 0.3538], ["N", 0.5, 0.8333, 0.3538], ["N", 0.5, 0.3333, 0.3538], ["N", 0.6667, 0.6667, 0.3538], ["N", 0.8333, 1.0, 0.3538], ["N", 0.6667, 0.1667, 0.3538], ["N", 0.8333, 0.5, 0.3538], ["N", 0.0, 0.8333, 0.3538], ["N", 1.0, 0.3333, 0.3538], ["H", 0.3333, 1.0, 0.3326], ["H", 0.1667, 0.1667, 0.3326], ["H", 0.3333, 0.5, 0.3326], ["H", 0.5, 0.8333, 0.3326], ["H", 0.6667, 0.6667, 0.3326], ["H", 0.6667, 0.1667, 0.3326], ["H", 0.8333, 0.5, 0.3326], ["H", 0.0, 0.8333, 0.3326], ["H", 1.0, 0.3333, 0.3326], ["Ga", 0.0026, 0.5027, 0.9998], ["Ga", 0.1719, 0.8347, 0.0004], ["Ga", 0.0042, 0.0034, 0.9999], ["Ga", 0.1734, 0.3357, 0.0007], ["Ga", 0.3354, 0.6656, 0.9992], ["Ga", 0.3357, 0.1669, 0.999], ["Ga", 0.5073, 0.5032, 0.9989], ["Ga", 0.6735, 0.8333, 0.0007], ["Ga", 0.5059, 0.9974, 0.0008], ["Ga", 0.6713, 0.3344, 0.0005], ["Ga", 0.8389, 0.6674, 0.0021], ["Ga", 0.8348, 0.166, 0.9991], ["N", 0.1713, 0.6682, 0.0136], ["N", 0.339, 0.0012, 0.0124], ["N", 0.172, 0.1675, 0.0143], ["N", 0.3411, 0.5039, 0.0131], ["N", 0.5034, 0.8297, 0.0132], ["N", 0.502, 0.3331, 0.0122], ["N", 0.6728, 0.6675, 0.0143], ["N", 0.8369, 0.0018, 0.0136], ["N", 0.6689, 0.1659, 0.0137], ["N", 0.8361, 0.5008, 0.0144], ["N", 0.0054, 0.836, 0.0134], ["N", 0.0023, 0.3345, 0.012], ["Ga", 0.1675, 0.6668, 0.0537], ["Ga", 0.334, 0.0006, 0.0535], ["Ga", 0.1675, 0.1667, 0.054], ["Ga", 0.3348, 0.5009, 0.0535], ["Ga", 0.5001, 0.8322, 0.0537], ["Ga", 0.5, 0.3333, 0.0532], ["Ga", 0.6671, 0.6666, 0.0542], ["Ga", 0.8341, 0.0005, 0.0537], ["Ga", 0.6673, 0.1666, 0.0539], ["Ga", 0.8338, 0.5001, 0.0543], ["Ga", 0.0009, 0.8343, 0.0539], ["Ga", 0.0001, 0.3334, 0.0532], ["N", 0.0, 0.5, 0.0673], ["N", 0.1667, 0.8333, 0.0673], ["N", 0.0, 0.0, 0.0673], ["N", 0.1667, 0.3333, 0.0673], ["N", 0.3333, 0.6667, 0.0673], ["N", 0.3333, 0.1667, 0.0673], ["N", 0.5, 0.5, 0.0673], ["N", 0.6667, 0.8333, 0.0673], ["N", 0.5, 0.0, 0.0673], ["N", 0.6667, 0.3333, 0.0673], ["N", 0.8333, 0.6667, 0.0673], ["N", 0.8333, 0.1667, 0.0673], ["Ga", 0.0, 0.5, 0.1079], ["Ga", 0.1667, 0.8333, 0.1079], ["Ga", 0.0, 0.0, 0.1079], ["Ga", 0.1667, 0.3333, 0.1079], ["Ga", 0.3333, 0.6667, 0.1079], ["Ga", 0.3333, 0.1667, 0.1079], ["Ga", 0.5, 0.5, 0.1079], ["Ga", 0.6667, 0.8333, 0.1079], ["Ga", 0.5, 0.0, 0.1079], ["Ga", 0.6667, 0.3333, 0.1079], ["Ga", 0.8333, 0.6667, 0.1079], ["Ga", 0.8333, 0.1667, 0.1079], ["N", 0.1667, 0.6667, 0.1212], ["N", 0.3333, 1.0, 0.1212], ["N", 0.1667, 0.1667, 0.1212], ["N", 0.3333, 0.5, 0.1212], ["N", 0.5, 0.8333, 0.1212], ["N", 0.5, 0.3333, 0.1212], ["N", 0.6667, 0.6667, 0.1212], ["N", 0.8333, 1.0, 0.1212], ["N", 0.6667, 0.1667, 0.1212], ["N", 0.8333, 0.5, 0.1212], ["N", 0.0, 0.8333, 0.1212], ["N", 1.0, 0.3333, 0.1212], ["Ga", 0.1667, 0.6667, 0.1619], ["Ga", 0.3333, 1.0, 0.1619], ["Ga", 0.1667, 0.1667, 0.1619], ["Ga", 0.3333, 0.5, 0.1619], ["Ga", 0.5, 0.8333, 0.1619], ["Ga", 0.5, 0.3333, 0.1619], ["Ga", 0.6667, 0.6667, 0.1619], ["Ga", 0.8333, 1.0, 0.1619], ["Ga", 0.6667, 0.1667, 0.1619], ["Ga", 0.8333, 0.5, 0.1619], ["Ga", 0.0, 0.8333, 0.1619], ["Ga", 1.0, 0.3333, 0.1619], ["N", 0.0, 0.5, 0.1752], ["N", 0.1667, 0.8333, 0.1752], ["N", 0.0, 0.0, 0.1752], ["N", 0.1667, 0.3333, 0.1752], ["N", 0.3333, 0.6667, 0.1752], ["N", 0.3333, 0.1667, 0.1752], ["N", 0.5, 0.5, 0.1752], ["N", 0.6667, 0.8333, 0.1752], ["N", 0.5, 0.0, 0.1752], ["N", 0.6667, 0.3333, 0.1752], ["N", 0.8333, 0.6667, 0.1752], ["N", 0.8333, 0.1667, 0.1752], ["Ga", 0.0, 0.5, 0.2158], ["Ga", 0.1667, 0.8333, 0.2158], ["Ga", 0.0, 0.0, 0.2158], ["Ga", 0.1667, 0.3333, 0.2158], ["Ga", 0.3333, 0.6667, 0.2158], ["Ga", 0.3333, 0.1667, 0.2158], ["Ga", 0.5, 0.5, 0.2158], ["Ga", 0.6667, 0.8333, 0.2158], ["Ga", 0.5, 0.0, 0.2158], ["Ga", 0.6667, 0.3333, 0.2158], ["Ga", 0.8333, 0.6667, 0.2158], ["Ga", 0.8333, 0.1667, 0.2158], ["N", 0.1667, 0.6667, 0.2291], ["N", 0.3333, 1.0, 0.2291], ["N", 0.1667, 0.1667, 0.2291], ["N", 0.3333, 0.5, 0.2291], ["N", 0.5, 0.8333, 0.2291], ["N", 0.5, 0.3333, 0.2291], ["N", 0.6667, 0.6667, 0.2291], ["N", 0.8333, 1.0, 0.2291], ["N", 0.6667, 0.1667, 0.2291], ["N", 0.8333, 0.5, 0.2291], ["N", 0.0, 0.8333, 0.2291], ["N", 1.0, 0.3333, 0.2291], ["H", 0.3333, 1.0, 0.2503], ["H", 0.1667, 0.1667, 0.2503], ["H", 0.3333, 0.5, 0.2503], ["H", 0.5, 0.8333, 0.2503], ["H", 0.6667, 0.6667, 0.2503], ["H", 0.6667, 0.1667, 0.2503], ["H", 0.8333, 0.5, 0.2503], ["H", 0.0, 0.8333, 0.2503], ["H", 1.0, 0.3333, 0.2503], ["O", 0.6554, 0.4146, 0.7432], ["O", 0.3931, 0.7375, 0.746], ["O", 0.8452, 0.8825, 0.8288], ["O", 0.6689, 0.8658, 0.6219], ["O", 0.5998, 0.1423, 0.9222], ["O", 0.6122, 0.2542, 0.8611], ["Ge", 0.1694, 0.1765, 0.9497], ["O", 0.47, 0.4729, 0.7081], ["O", 0.5276, 0.4671, 0.8705], ["Ge", 0.4736, 0.5677, 0.6785], ["Ge", 0.9388, 0.532, 0.8899], ["O", 0.3566, 0.6863, 0.6214], ["Ge", 0.1133, 0.2435, 0.7707], ["O", 0.5148, 0.002, 0.6208], ["O", 0.6596, 0.599, 0.8167], ["O", 0.8203, 0.1636, 0.6186], ["Ge", 0.7035, 0.3238, 0.9289], ["O", 0.691, 0.826, 0.9625], ["O", 0.6387, 0.6872, 0.6655], ["O", 0.0224, 0.03, 0.9626], ["Ge", 0.2798, 0.3438, 0.8292], ["O", 0.8577, 0.3791, 0.9099], ["O", 0.0367, 0.5201, 0.8628], ["Ge", 0.5148, 0.8499, 0.768], ["O", 0.6456, 0.1672, 0.747], ["O", 0.1184, 0.5845, 0.7209], ["O", 0.9538, 0.6982, 0.8089], ["O", 0.9424, 0.823, 0.6675], ["O", 0.648, 0.2284, 0.8055], ["Ge", 0.4748, 0.2873, 0.8652], ["O", 0.1661, 0.8307, 0.9611], ["O", 0.739, 0.6758, 0.7198], ["O", 0.9978, 0.5341, 0.9628], ["O", 0.9707, 0.2656, 0.6668], ["O", 0.9833, 0.4568, 0.6194], ["Ge", 0.0805, 0.5122, 0.753], ["O", 0.9882, 0.0142, 0.619], ["O", 0.2783, 0.9674, 0.7296], ["O", 0.6995, 0.9678, 0.9142], ["O", 0.7383, 0.5078, 0.6614], ["O", 0.5445, 0.4909, 0.6207], ["Ge", 0.5977, 0.3913, 0.6403], ["O", 0.8136, 0.1471, 0.9611], ["Ge", 0.0516, 0.9385, 0.6412], ["Ge", 0.2857, 0.2651, 0.6458], ["O", 0.3281, 0.1918, 0.617], ["O", 0.1691, 0.893, 0.6232], ["O", 0.0975, 0.0895, 0.8612], ["Ge", 0.5598, 0.8253, 0.899], ["O", 0.9305, 0.954, 0.7301], ["Ge", 0.596, 0.5265, 0.7335], ["O", 0.7946, 0.7789, 0.775], ["Ge", 0.0605, 0.3932, 0.6416], ["O", 0.1558, 0.95, 0.9108], ["Ge", 0.6753, 0.5438, 0.8921], ["Ge", 0.5294, 0.5973, 0.7966], ["O", 0.1896, 0.1709, 0.7502], ["Ge", 0.6906, 0.6817, 0.9479], ["Sm", 0.2865, 0.7855, 0.7144], ["Ge", 0.8263, 0.7468, 0.8095], ["O", 0.1907, 0.3801, 0.8552], ["O", 0.213, 0.5355, 0.9035], ["Ge", 0.8436, 0.0385, 0.743], ["O", 0.1412, 0.646, 0.7793], ["Ge", 0.2003, 0.5356, 0.867], ["O", 0.7044, 0.3398, 0.9639], ["Ge", 0.7859, 0.6818, 0.6533], ["O", 0.5052, 0.9701, 0.9623], ["Ge", 0.2572, 0.0571, 0.7564], ["Ge", 0.1754, 0.0892, 0.8916], ["Ge", 0.8694, 0.7858, 0.7424], ["Sm", 0.3466, 1.0, 0.9305], ["Ge", 0.6639, 0.0467, 0.9428], ["O", 0.4106, 0.6858, 0.6827], ["O", 0.1558, 0.3188, 0.6234], ["O", 0.1498, 0.5417, 0.6627], ["O", 0.3019, 0.6472, 0.9613], ["O", 0.3101, 0.843, 0.6682], ["O", 0.5588, 0.5282, 0.962], ["O", 0.5891, 0.8057, 0.8639], ["O", 0.8182, 0.5652, 0.8727], ["O", 0.673, 0.9175, 0.751], ["O", 0.9888, 0.7289, 0.7472], ["Ge", 0.013, 0.6832, 0.9483], ["O", 0.5288, 0.7685, 0.8025], ["O", 0.1398, 0.2312, 0.8071], ["O", 0.8516, 0.715, 0.6195], ["O", 0.9303, 0.1292, 0.7736], ["O", 0.3763, 0.2622, 0.8348], ["O", 0.6139, 0.4008, 0.9148], ["O", 0.7961, 0.1531, 0.8443], ["O", 0.2069, 0.3351, 0.964], ["O", 0.4685, 0.9626, 0.7832], ["O", 0.7738, 0.3233, 0.6985], ["O", 0.4004, 0.826, 0.91], ["Sm", 0.948, 0.0952, 0.8353], ["O", 0.333, 0.4289, 0.6605], ["Ge", 0.6449, 0.152, 0.8377], ["O", 0.1602, 0.412, 0.7615], ["Ge", 0.6791, 0.0194, 0.6331], ["O", 0.3154, 0.1483, 0.9598], ["O", 0.4147, 0.1827, 0.7723], ["O", 0.1843, 0.0898, 0.6612], ["O", 0.3662, 0.4984, 0.8109], ["O", 0.8561, 0.6868, 0.9617], ["Ge", 0.8201, 0.201, 0.6863], ["Ge", 0.5462, 0.1431, 0.7768], ["Ge", 0.3352, 0.6513, 0.9272], ["O", 0.638, 0.2893, 0.6196], ["O", 0.163, 0.937, 0.7839], ["O", 0.5166, 0.5597, 0.7619], ["O", 0.6773, 0.0598, 0.669], ["O", 0.3117, 0.6823, 0.8466], ["O", 0.7373, 0.6956, 0.9123], ["O", 0.1611, 0.2055, 0.9144], ["Ge", 0.3056, 0.6915, 0.6546], ["O", 0.4982, 0.9757, 0.8394], ["O", 0.8683, 0.1592, 0.7179], ["Sm", 0.3741, 0.0448, 0.6463], ["O", 0.0311, 0.6733, 0.9127], ["Ge", 0.7559, 0.3376, 0.7343], ["Ge", 0.4801, 0.811, 0.8378], ["Ge", 0.069, 0.7543, 0.7804], ["O", 0.8985, 0.4054, 0.7568], ["O", 0.497, 0.6645, 0.9172], ["O", 0.3656, 0.1624, 0.8895], ["O", 0.4551, 0.2711, 0.6616]]}, "structure_after_r2scan": {"lattice_angstrom": [[9.567, 5.524, 0.0], [-9.567, 5.524, 0.0], [0.0, 0.0, 48.134]], "sites_fractional": [["Ga", 0.9966, 0.4963, 0.5832], ["Ga", 0.1621, 0.8398, 0.5849], ["Ga", 0.9947, 0.0, 0.5817], ["Ga", 0.1637, 0.3304, 0.5839], ["Ga", 0.3332, 0.669, 0.584], ["Ga", 0.331, 0.1728, 0.5798], ["Ga", 0.5038, 0.4991, 0.5839], ["Ga", 0.6664, 0.8353, 0.5841], ["Ga", 0.5016, 0.9996, 0.5809], ["Ga", 0.6627, 0.327, 0.5825], ["Ga", 0.8299, 0.6686, 0.5827], ["Ga", 0.8341, 0.1677, 0.5812], ["N", 0.1643, 0.6706, 0.5719], ["N", 0.3326, 0.0018, 0.5705], ["N", 0.162, 0.1675, 0.5685], ["N", 0.3332, 0.4991, 0.5717], ["N", 0.4983, 0.8315, 0.5692], ["N", 0.5012, 0.3351, 0.5682], ["N", 0.6639, 0.6689, 0.5699], ["N", 0.8297, 0.9989, 0.5685], ["N", 0.6663, 0.1659, 0.5681], ["N", 0.83, 0.4993, 0.5707], ["N", 0.9986, 0.834, 0.5692], ["N", 0.0021, 0.3336, 0.569], ["Ga", 0.1665, 0.6677, 0.5301], ["Ga", 0.333, 0.9996, 0.5292], ["Ga", 0.1653, 0.1671, 0.5285], ["Ga", 0.3335, 0.4996, 0.53], ["Ga", 0.5004, 0.8327, 0.529], ["Ga", 0.5009, 0.3345, 0.5284], ["Ga", 0.6661, 0.6674, 0.5294], ["Ga", 0.8324, 0.9993, 0.5287], ["Ga", 0.6668, 0.1669, 0.5283], ["Ga", 0.8328, 0.5, 0.5296], ["Ga", 0.0001, 0.8335, 0.529], ["Ga", 0.0007, 0.3332, 0.5288], ["N", 0.0, 0.5, 0.5156], ["N", 0.1667, 0.8333, 0.5156], ["N", 0.0, 0.0, 0.5156], ["N", 0.1667, 0.3333, 0.5156], ["N", 0.3333, 0.6667, 0.5156], ["N", 0.3333, 0.1667, 0.5156], ["N", 0.5, 0.5, 0.5156], ["N", 0.6667, 0.8333, 0.5156], ["N", 0.5, 0.0, 0.5156], ["N", 0.6667, 0.3333, 0.5156], ["N", 0.8333, 0.6667, 0.5156], ["N", 0.8333, 0.1667, 0.5156], ["Ga", 0.0, 0.5, 0.475], ["Ga", 0.1667, 0.8333, 0.475], ["Ga", 0.0, 0.0, 0.475], ["Ga", 0.1667, 0.3333, 0.475], ["Ga", 0.3333, 0.6667, 0.475], ["Ga", 0.3333, 0.1667, 0.475], ["Ga", 0.5, 0.5, 0.475], ["Ga", 0.6667, 0.8333, 0.475], ["Ga", 0.5, 0.0, 0.475], ["Ga", 0.6667, 0.3333, 0.475], ["Ga", 0.8333, 0.6667, 0.475], ["Ga", 0.8333, 0.1667, 0.475], ["N", 0.1667, 0.6667, 0.4617], ["N", 0.3333, 1.0, 0.4617], ["N", 0.1667, 0.1667, 0.4617], ["N", 0.3333, 0.5, 0.4617], ["N", 0.5, 0.8333, 0.4617], ["N", 0.5, 0.3333, 0.4617], ["N", 0.6667, 0.6667, 0.4617], ["N", 0.8333, 1.0, 0.4617], ["N", 0.6667, 0.1667, 0.4617], ["N", 0.8333, 0.5, 0.4617], ["N", 0.0, 0.8333, 0.4617], ["N", 1.0, 0.3333, 0.4617], ["Ga", 0.1667, 0.6667, 0.421], ["Ga", 0.3333, 1.0, 0.421], ["Ga", 0.1667, 0.1667, 0.421], ["Ga", 0.3333, 0.5, 0.421], ["Ga", 0.5, 0.8333, 0.421], ["Ga", 0.5, 0.3333, 0.421], ["Ga", 0.6667, 0.6667, 0.421], ["Ga", 0.8333, 1.0, 0.421], ["Ga", 0.6667, 0.1667, 0.421], ["Ga", 0.8333, 0.5, 0.421], ["Ga", 0.0, 0.8333, 0.421], ["Ga", 1.0, 0.3333, 0.421], ["N", 0.0, 0.5, 0.4077], ["N", 0.1667, 0.8333, 0.4077], ["N", 0.0, 0.0, 0.4077], ["N", 0.1667, 0.3333, 0.4077], ["N", 0.3333, 0.6667, 0.4077], ["N", 0.3333, 0.1667, 0.4077], ["N", 0.5, 0.5, 0.4077], ["N", 0.6667, 0.8333, 0.4077], ["N", 0.5, 0.0, 0.4077], ["N", 0.6667, 0.3333, 0.4077], ["N", 0.8333, 0.6667, 0.4077], ["N", 0.8333, 0.1667, 0.4077], ["Ga", 0.0, 0.5, 0.3671], ["Ga", 0.1667, 0.8333, 0.3671], ["Ga", 0.0, 0.0, 0.3671], ["Ga", 0.1667, 0.3333, 0.3671], ["Ga", 0.3333, 0.6667, 0.3671], ["Ga", 0.3333, 0.1667, 0.3671], ["Ga", 0.5, 0.5, 0.3671], ["Ga", 0.6667, 0.8333, 0.3671], ["Ga", 0.5, 0.0, 0.3671], ["Ga", 0.6667, 0.3333, 0.3671], ["Ga", 0.8333, 0.6667, 0.3671], ["Ga", 0.8333, 0.1667, 0.3671], ["N", 0.1667, 0.6667, 0.3538], ["N", 0.3333, 1.0, 0.3538], ["N", 0.1667, 0.1667, 0.3538], ["N", 0.3333, 0.5, 0.3538], ["N", 0.5, 0.8333, 0.3538], ["N", 0.5, 0.3333, 0.3538], ["N", 0.6667, 0.6667, 0.3538], ["N", 0.8333, 1.0, 0.3538], ["N", 0.6667, 0.1667, 0.3538], ["N", 0.8333, 0.5, 0.3538], ["N", 0.0, 0.8333, 0.3538], ["N", 1.0, 0.3333, 0.3538], ["H", 0.3333, 1.0, 0.3326], ["H", 0.1667, 0.1667, 0.3326], ["H", 0.3333, 0.5, 0.3326], ["H", 0.5, 0.8333, 0.3326], ["H", 0.6667, 0.6667, 0.3326], ["H", 0.6667, 0.1667, 0.3326], ["H", 0.8333, 0.5, 0.3326], ["H", 0.0, 0.8333, 0.3326], ["H", 1.0, 0.3333, 0.3326], ["Ga", 0.0003, 0.5022, 0.0001], ["Ga", 0.1689, 0.834, 0.0002], ["Ga", 0.0013, 0.0024, 0.9996], ["Ga", 0.1702, 0.3349, 0.0001], ["Ga", 0.333, 0.665, 0.9998], ["Ga", 0.3325, 0.1664, 0.9985], ["Ga", 0.5047, 0.5017, 0.9994], ["Ga", 0.6703, 0.8325, 0.001], ["Ga", 0.5035, 0.997, 0.0008], ["Ga", 0.6689, 0.3332, 0.0012], ["Ga", 0.8357, 0.6667, 0.0025], ["Ga", 0.832, 0.165, 0.999], ["N", 0.1688, 0.6682, 0.0137], ["N", 0.3364, 0.0008, 0.012], ["N", 0.1693, 0.167, 0.0138], ["N", 0.3378, 0.5018, 0.0129], ["N", 0.501, 0.8294, 0.0134], ["N", 0.499, 0.3315, 0.0124], ["N", 0.6702, 0.6668, 0.0144], ["N", 0.8348, 0.0011, 0.0134], ["N", 0.6669, 0.1646, 0.0139], ["N", 0.8336, 0.5002, 0.0145], ["N", 0.0031, 0.8356, 0.0133], ["N", 0.0, 0.3337, 0.0119], ["Ga", 0.167, 0.6669, 0.0539], ["Ga", 0.3338, 0.0006, 0.0534], ["Ga", 0.1672, 0.1667, 0.0538], ["Ga", 0.3341, 0.5004, 0.0536], ["Ga", 0.4999, 0.8323, 0.0539], ["Ga", 0.4993, 0.3329, 0.0534], ["Ga", 0.6668, 0.6666, 0.0545], ["Ga", 0.8339, 0.0006, 0.0538], ["Ga", 0.6671, 0.1663, 0.054], ["Ga", 0.8334, 0.4999, 0.0545], ["Ga", 0.0007, 0.8344, 0.0539], ["Ga", 0.9997, 0.3331, 0.0532], ["N", 0.0, 0.5, 0.0673], ["N", 0.1667, 0.8333, 0.0673], ["N", 0.0, 0.0, 0.0673], ["N", 0.1667, 0.3333, 0.0673], ["N", 0.3333, 0.6667, 0.0673], ["N", 0.3333, 0.1667, 0.0673], ["N", 0.5, 0.5, 0.0673], ["N", 0.6667, 0.8333, 0.0673], ["N", 0.5, 0.0, 0.0673], ["N", 0.6667, 0.3333, 0.0673], ["N", 0.8333, 0.6667, 0.0673], ["N", 0.8333, 0.1667, 0.0673], ["Ga", 0.0, 0.5, 0.1079], ["Ga", 0.1667, 0.8333, 0.1079], ["Ga", 0.0, 0.0, 0.1079], ["Ga", 0.1667, 0.3333, 0.1079], ["Ga", 0.3333, 0.6667, 0.1079], ["Ga", 0.3333, 0.1667, 0.1079], ["Ga", 0.5, 0.5, 0.1079], ["Ga", 0.6667, 0.8333, 0.1079], ["Ga", 0.5, 0.0, 0.1079], ["Ga", 0.6667, 0.3333, 0.1079], ["Ga", 0.8333, 0.6667, 0.1079], ["Ga", 0.8333, 0.1667, 0.1079], ["N", 0.1667, 0.6667, 0.1212], ["N", 0.3333, 1.0, 0.1212], ["N", 0.1667, 0.1667, 0.1212], ["N", 0.3333, 0.5, 0.1212], ["N", 0.5, 0.8333, 0.1212], ["N", 0.5, 0.3333, 0.1212], ["N", 0.6667, 0.6667, 0.1212], ["N", 0.8333, 1.0, 0.1212], ["N", 0.6667, 0.1667, 0.1212], ["N", 0.8333, 0.5, 0.1212], ["N", 0.0, 0.8333, 0.1212], ["N", 1.0, 0.3333, 0.1212], ["Ga", 0.1667, 0.6667, 0.1619], ["Ga", 0.3333, 1.0, 0.1619], ["Ga", 0.1667, 0.1667, 0.1619], ["Ga", 0.3333, 0.5, 0.1619], ["Ga", 0.5, 0.8333, 0.1619], ["Ga", 0.5, 0.3333, 0.1619], ["Ga", 0.6667, 0.6667, 0.1619], ["Ga", 0.8333, 1.0, 0.1619], ["Ga", 0.6667, 0.1667, 0.1619], ["Ga", 0.8333, 0.5, 0.1619], ["Ga", 0.0, 0.8333, 0.1619], ["Ga", 1.0, 0.3333, 0.1619], ["N", 0.0, 0.5, 0.1752], ["N", 0.1667, 0.8333, 0.1752], ["N", 0.0, 0.0, 0.1752], ["N", 0.1667, 0.3333, 0.1752], ["N", 0.3333, 0.6667, 0.1752], ["N", 0.3333, 0.1667, 0.1752], ["N", 0.5, 0.5, 0.1752], ["N", 0.6667, 0.8333, 0.1752], ["N", 0.5, 0.0, 0.1752], ["N", 0.6667, 0.3333, 0.1752], ["N", 0.8333, 0.6667, 0.1752], ["N", 0.8333, 0.1667, 0.1752], ["Ga", 0.0, 0.5, 0.2158], ["Ga", 0.1667, 0.8333, 0.2158], ["Ga", 0.0, 0.0, 0.2158], ["Ga", 0.1667, 0.3333, 0.2158], ["Ga", 0.3333, 0.6667, 0.2158], ["Ga", 0.3333, 0.1667, 0.2158], ["Ga", 0.5, 0.5, 0.2158], ["Ga", 0.6667, 0.8333, 0.2158], ["Ga", 0.5, 0.0, 0.2158], ["Ga", 0.6667, 0.3333, 0.2158], ["Ga", 0.8333, 0.6667, 0.2158], ["Ga", 0.8333, 0.1667, 0.2158], ["N", 0.1667, 0.6667, 0.2291], ["N", 0.3333, 1.0, 0.2291], ["N", 0.1667, 0.1667, 0.2291], ["N", 0.3333, 0.5, 0.2291], ["N", 0.5, 0.8333, 0.2291], ["N", 0.5, 0.3333, 0.2291], ["N", 0.6667, 0.6667, 0.2291], ["N", 0.8333, 1.0, 0.2291], ["N", 0.6667, 0.1667, 0.2291], ["N", 0.8333, 0.5, 0.2291], ["N", 0.0, 0.8333, 0.2291], ["N", 1.0, 0.3333, 0.2291], ["H", 0.3333, 1.0, 0.2503], ["H", 0.1667, 0.1667, 0.2503], ["H", 0.3333, 0.5, 0.2503], ["H", 0.5, 0.8333, 0.2503], ["H", 0.6667, 0.6667, 0.2503], ["H", 0.6667, 0.1667, 0.2503], ["H", 0.8333, 0.5, 0.2503], ["H", 0.0, 0.8333, 0.2503], ["H", 1.0, 0.3333, 0.2503], ["O", 0.6581, 0.424, 0.7435], ["O", 0.4339, 0.7366, 0.7443], ["O", 0.8598, 0.8431, 0.8429], ["O", 0.6695, 0.8609, 0.6224], ["O", 0.5987, 0.1393, 0.9215], ["O", 0.6187, 0.2421, 0.8616], ["Ge", 0.159, 0.1725, 0.9486], ["O", 0.4574, 0.471, 0.7117], ["O", 0.5296, 0.4618, 0.8706], ["Ge", 0.4699, 0.5618, 0.6808], ["Ge", 0.9326, 0.5295, 0.8906], ["O", 0.3504, 0.6816, 0.6217], ["Ge", 0.1287, 0.2552, 0.7715], ["O", 0.5153, 0.9963, 0.6199], ["O", 0.6553, 0.5756, 0.8183], ["O", 0.8195, 0.1612, 0.6189], ["Ge", 0.7006, 0.3198, 0.9296], ["O", 0.6818, 0.8219, 0.9627], ["O", 0.6407, 0.6785, 0.6697], ["O", 0.0145, 0.0246, 0.9619], ["Ge", 0.2568, 0.3062, 0.8364], ["O", 0.8556, 0.3778, 0.9109], ["O", 0.025, 0.5124, 0.8633], ["Ge", 0.5164, 0.837, 0.7718], ["O", 0.6298, 0.1609, 0.7476], ["O", 0.118, 0.5809, 0.7204], ["O", 0.9517, 0.6719, 0.8115], ["O", 0.9398, 0.8234, 0.6673], ["O", 0.6426, 0.2052, 0.8059], ["Ge", 0.4864, 0.285, 0.8645], ["O", 0.1564, 0.8295, 0.9606], ["O", 0.6941, 0.692, 0.7344], ["O", 0.9879, 0.5303, 0.9631], ["O", 0.9631, 0.2652, 0.6686], ["O", 0.9761, 0.4523, 0.6199], ["Ge", 0.0742, 0.5064, 0.7523], ["O", 0.9868, 0.0143, 0.6191], ["O", 0.2685, 0.9588, 0.7319], ["O", 0.6912, 0.9587, 0.9144], ["O", 0.7409, 0.5056, 0.6603], ["O", 0.5402, 0.4927, 0.6213], ["Ge", 0.594, 0.3922, 0.6403], ["O", 0.8088, 0.1439, 0.9609], ["Ge", 0.0511, 0.9404, 0.6414], ["Ge", 0.2816, 0.2656, 0.6465], ["O", 0.3248, 0.1957, 0.6174], ["O", 0.1681, 0.8943, 0.6235], ["O", 0.1296, 0.1247, 0.8551], ["Ge", 0.5521, 0.8127, 0.9003], ["O", 0.9174, 0.9477, 0.7365], ["Ge", 0.5712, 0.5169, 0.7392], ["O", 0.8219, 0.8138, 0.7878], ["Ge", 0.0532, 0.3896, 0.6423], ["O", 0.1484, 0.9448, 0.9037], ["Ge", 0.6725, 0.5439, 0.8929], ["Ge", 0.5076, 0.5649, 0.8036], ["O", 0.1934, 0.1727, 0.7507], ["Ge", 0.6826, 0.6778, 0.9485], ["Sm", 0.2994, 0.7848, 0.716], ["Ge", 0.8265, 0.7205, 0.8183], ["O", 0.1777, 0.3695, 0.86], ["O", 0.1947, 0.5321, 0.9054], ["Ge", 0.8391, 0.044, 0.7468], ["O", 0.1437, 0.6504, 0.7766], ["Ge", 0.1869, 0.5253, 0.8687], ["O", 0.6885, 0.327, 0.9644], ["Ge", 0.7851, 0.68, 0.6533], ["O", 0.5012, 0.968, 0.9623], ["Ge", 0.2475, 0.0493, 0.7585], ["Ge", 0.1791, 0.0966, 0.8884], ["Ge", 0.8487, 0.7858, 0.7525], ["Sm", 0.3385, 0.9961, 0.9285], ["Ge", 0.6589, 0.042, 0.9427], ["O", 0.4096, 0.6825, 0.6829], ["O", 0.152, 0.3186, 0.6244], ["O", 0.1446, 0.5385, 0.6633], ["O", 0.2929, 0.6467, 0.9622], ["O", 0.3101, 0.8391, 0.6689], ["O", 0.5505, 0.5244, 0.9623], ["O", 0.575, 0.7873, 0.8652], ["O", 0.8138, 0.5644, 0.8729], ["O", 0.6943, 0.9545, 0.7686], ["O", 0.9502, 0.7067, 0.7518], ["Ge", 0.0035, 0.6793, 0.9488], ["O", 0.5132, 0.7454, 0.8057], ["O", 0.1454, 0.2277, 0.8071], ["O", 0.8464, 0.7137, 0.6194], ["O", 0.9444, 0.1484, 0.7745], ["O", 0.3886, 0.2599, 0.8343], ["O", 0.6164, 0.4034, 0.9158], ["O", 0.7831, 0.1114, 0.8418], ["O", 0.1921, 0.3304, 0.9627], ["O", 0.4432, 0.9376, 0.7824], ["O", 0.7595, 0.3137, 0.6997], ["O", 0.3942, 0.8172, 0.9105], ["Sm", 0.928, 0.0505, 0.8261], ["O", 0.3275, 0.4261, 0.6627], ["Ge", 0.6407, 0.1314, 0.8383], ["O", 0.1672, 0.4204, 0.7618], ["Ge", 0.6777, 0.0149, 0.6327], ["O", 0.3056, 0.1463, 0.959], ["O", 0.4038, 0.1665, 0.7757], ["O", 0.1799, 0.0915, 0.6618], ["O", 0.3567, 0.4814, 0.8219], ["O", 0.8475, 0.6836, 0.9619], ["Ge", 0.8084, 0.1951, 0.6868], ["Ge", 0.5323, 0.1214, 0.7783], ["Ge", 0.3238, 0.6429, 0.9282], ["O", 0.6247, 0.2818, 0.6198], ["O", 0.1404, 0.9267, 0.7848], ["O", 0.4784, 0.5039, 0.7699], ["O", 0.6672, 0.0586, 0.6684], ["O", 0.2934, 0.6769, 0.849], ["O", 0.7272, 0.6956, 0.9126], ["O", 0.1499, 0.1963, 0.9129], ["Ge", 0.3015, 0.6864, 0.655], ["O", 0.4867, 0.961, 0.8401], ["O", 0.8422, 0.1357, 0.718], ["Sm", 0.3817, 0.049, 0.6468], ["O", 0.0202, 0.6729, 0.9131], ["Ge", 0.7433, 0.3318, 0.7355], ["Ge", 0.4636, 0.7939, 0.84], ["Ge", 0.0567, 0.7431, 0.7819], ["O", 0.893, 0.3945, 0.7563], ["O", 0.4829, 0.6503, 0.9181], ["O", 0.3696, 0.1702, 0.8895], ["O", 0.4537, 0.2774, 0.6625]]}, "definitions": "The barrier for holes is the channel's valence edge less the insulator's, and that for electrons is the insulator's conduction edge less the channel's. By our own rule, the glass's valence edge passes over one filled level for every 20 anions, which in oxides usually puts it 0.2 to 0.7 eV under the highest, and with nitrogen can put it further. Its conduction edge passes over up to as many empty levels that are spread over fewer than ten atoms.", "run_times": ["r²SCAN and HSE06 on the channel's crystal in our DFT code (4 atoms): 11 s on 16 vCPUs (Intel Xeon).", "melt, quench and vibrations of the glass with PET-MAD, 6 runs (112 atoms): 1,906 to 2,384 s each on 4 vCPUs (AMD EPYC).", "r²SCAN relaxation of the glass in our DFT code, 6 runs (112 atoms): 360 to 1,316 s each on 16 vCPUs (Intel Xeon).", "levels of the glass in our DFT code, once with HSE06 and twice with dielectric-dependent PBE0, 6 runs (112 atoms): 482 to 1,051 s each on 16 vCPUs (AMD EPYC, Intel Xeon).", "melt and quench of the insulator on the channel with PET-MAD, 10 runs (295 atoms): 1,240 to 2,036 s each on 16 vCPUs (AMD EPYC).", "r²SCAN relaxation of the stack in our DFT code, 10 runs (385 atoms): 496 to 1,455 s each on 16 vCPUs (Intel Xeon)."]}